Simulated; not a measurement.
{"molecule": "ZnH(NiPr2)", "what": "The cross section and rate for the ionisation of (diisopropylamido)hydridozinc by electrons, with its polarisability, in the gas", "formula": "C6H15NZn", "ligands": {"NiPr2": "diisopropylamido"}, "about": "Each species is calculated as one molecule in vacuum, in its lowest form found. Molecules are chosen to fill series, and some have never been made.", "series": ["The ions of MH(NiPr2), in the gas", "The ions of Zn(NiPr2)X, in the gas", "The ions of ZnHX, in the gas"], "method": {"structure": "The lowest form found of the neutral, a singlet, from starts that the learned potential OrbMol-v2 proposed. It was relaxed in ωB97X-D3(BJ), in PySCF.", "cross_section": "The binary-encounter-Bethe (BEB) model of Kim and Rudd (Phys. Rev. A 50, 3954), a formula with no fitted constant, on the binding and kinetic energies of Hartree–Fock orbitals from PySCF 2.15.1. Those are in def2-TZVP. The level with the largest share (99%) of the orbital that ωB97X-D3(BJ)'s ion lacks is moved to ωB97M-V's vertical ionisation energy, as is any that lies above that, and the others keep Hartree–Fock's energies, which are often too deep. The rates depend strongly on those levels, so they're rougher than the peak. It's the total over all the ions that a collision gives, but leaves out excitation followed by autoionisation. Orbitals of like energies are listed together. Atoms beyond Ne have that basis uncontracted, and SBKJC core potentials, after Huo and Kim (Chem. Phys. Lett. 319, 576). Ionisation from those cores is left out.", "on_G₀W₀'s_levels": "The same sum, on ωB97X-D3(BJ)'s orbitals in that basis, with their binding energies from PySCF's G₀W₀ (density-fitted, by analytic continuation), and with no level moved. Each estimates a band of the photoelectron spectrum, without spin–orbit coupling, though beyond about 20 eV a real band often breaks up into satellites. Levels that DFT puts deeper than 40 eV only keep DFT's energies, and are marked so. A level's make-up is Löwdin's, in the free atoms' orbitals.", "dipole_and_polarisability": "ωB97M-V without its VV10 term, in PySCF, with all electrons in x2c-TZVPPall and diffuse functions. The polarisability is the electronic part alone, from the dipole in small static fields."}, "checks_against_measurements": ["On 13 measured peak cross sections of main-group molecules (etchants, CO2 and halides of Si, Ga, Ge and Sn), BEB on Hartree–Fock's levels is off by a mean of 1.54 Å² (20.6%), and it misses the limits that were set beforehand (20% in values, 50% in their differences, and 85% of those with the right sign). Its mean signed error is -9.8%, and its largest is 3.71 Å². Its differences between related molecules are 38% off, and 10 of the 11 that are clearly not zero have the right sign. On those 13, BEB on G₀W₀'s levels is off by 22.7%, and misses the limits too. On 7 more (alcohols, oxides of nitrogen and C2H2), which are too few to judge, the two are off by 12.5% and 20.6%, or 16.1% and 19.5% with a rough value for SiMe4.", "The rates, and the cross sections away from the peak, aren't checked.", "On 240 measured photoelectron bands up to 20 eV, of 50 small closed-shell molecules with no metal (matched in order), G₀W₀ is off by a mean of 0.24 eV (1.6%) and at most 1.0 eV, which passes the limit of 3% that was set beforehand. On 58 measured first bands of closed shells, many with heavy atoms, G₀W₀ is off by a mean of 0.15 eV (1.3%) and at most 0.5 eV, which passes the limit of 3% that was set beforehand. Radicals' aren't checked.", "On 16 measured polarisabilities (of hydrides, halides, three metallocenes and OsO4), ωB97M-V is off by a mean of 0.31 Å³ (3.6%), which passes the limit of 6% that was set beforehand, as do its trends. It had no case like this one, so this counts as unchecked."], "vertical_ionisation_energy_eV": {"ωB97M-V": 7.44, "PBE0-D3(BJ)": 7.28, "r²SCAN-D4": 7.25, "B2GP-PLYP-D3(BJ)": 7.45}, "Hartree–Fock_orbitals_[binding_eV,kinetic_eV,electrons]": [[8.7, 45.8, 2, "moved to the ionisation energy"], [11.0, 31.2, 2], [12.2, 32.7, 2], [12.6, 39.1, 2], [12.8, 34.0, 2], [13.3, 30.4, 2], [13.5, 34.7, 4], [14.6, 27.2, 4], [15.2, 29.1, 4], [15.5, 32.3, 2], [16.4, 29.5, 2], [16.9, 28.0, 2], [17.7, 32.6, 2], [19.9, 90.8, 2], [21.2, 248.2, 2], [21.4, 300.0, 6], [21.6, 214.0, 2], [21.8, 84.0, 2], [25.3, 35.0, 4], [26.4, 44.2, 2], [28.7, 36.0, 2], [32.1, 44.2, 2], [105.9, 151.2, 6], [158.2, 79.2, 2], [305.4, 435.9, 12], [421.9, 601.9, 2]], "BEB_cross_section_Å²": {"8 eV": 0.113, "10 eV": 0.541, "12 eV": 1.03, "15 eV": 2.71, "20 eV": 7.15, "30 eV": 13.8, "50 eV": 19.6, "70 eV": 21.0, "100 eV": 20.7, "200 eV": 16.8, "500 eV": 10.2, "1000 eV": 6.29}, "its_peak": {"eV": 78, "Å²": 21.1}, "BEB_rate_coefficient_for_Maxwellian_electrons_m³_per_s": {"kT = 2 eV": {"value": 7.1e-16, "with_the_methods'_highest_and_lowest_ionisation_energies": [7.1e-16, 7.9e-16]}, "kT = 3 eV": {"value": 4.6e-15, "with_the_methods'_highest_and_lowest_ionisation_energies": [4.5e-15, 4.8e-15]}, "kT = 5 eV": {"value": 2.7e-14, "with_the_methods'_highest_and_lowest_ionisation_energies": [2.7e-14, 2.8e-14]}, "kT = 10 eV": {"value": 1.4e-13, "with_the_methods'_highest_and_lowest_ionisation_energies": [1.4e-13, 1.4e-13]}}, "on_G₀W₀'s_levels": {"G₀W₀_levels_[binding_eV,kinetic_eV,electrons,make-up]": [[7.7, 48.7, 2, "74% N 2p"], [10.4, 34.7, 2, "45% H 1s, 30% N 2p"], [11.7, 38.9, 2, "43% H 1s, 32% Zn 4s"], [11.7, 40.1, 2, "66% C 2p"], [12.0, 38.0, 2, "64% C 2p, 26% H 1s"], [12.5, 31.5, 2, "51% C 2p, 42% H 1s"], [12.6, 35.0, 2, "57% C 2p, 31% H 1s"], [12.6, 42.1, 2, "51% C 2p, 30% H 1s"], [13.7, 27.9, 2, "59% C 2p, 38% H 1s"], [13.8, 30.9, 2, "55% C 2p, 36% H 1s"], [14.2, 30.7, 2, "66% C 2p, 27% H 1s"], [14.2, 35.1, 2, "53% C 2p, 37% H 1s"], [14.5, 40.1, 2, "63% C 2p, 23% H 1s"], [15.1, 43.0, 2, "61% C 2p, 23% H 1s"], [15.6, 36.1, 2, "66% C 2p, 23% H 1s"], [16.0, 156.1, 2, "45% Zn 3d, 34% C 2p"], [16.7, 292.9, 6, "96% Zn 3d"], [16.8, 215.6, 2, "69% Zn 3d"], [16.9, 168.7, 2, "52% Zn 3d, 28% C 2p"], [18.5, 66.5, 2, "28% C 2p, 22% H 1s"], [19.4, 39.0, 2, "32% C 2s, 29% H 1s"], [22.3, 35.7, 4, "48% C 2s, 33% H 1s"], [22.9, 43.3, 2, "36% C 2s, 23% H 1s"], [24.9, 36.8, 2, "60% C 2s, 21% H 1s"], [27.2, 44.5, 2, "37% C 2s, 34% N 2s"], [90.3, 150.6, 6, "100% Zn 3p", "DFT's"], [137.6, 78.8, 2, "99% Zn 3s", "DFT's"], [279.5, 435.5, 12, "99% C 1s", "DFT's"], [391.1, 601.4, 2, "100% N 1s", "DFT's"]], "BEB_cross_section_Å²": {"8 eV": 0.054, "10 eV": 0.434, "12 eV": 1.01, "15 eV": 3.29, "20 eV": 8.25, "30 eV": 15.5, "50 eV": 21.6, "70 eV": 23.0, "100 eV": 22.6, "200 eV": 18.5, "500 eV": 11.3, "1000 eV": 6.97}, "its_peak": {"eV": 77, "Å²": 23.1}, "BEB_rate_coefficient_for_Maxwellian_electrons_m³_per_s": {"kT = 2 eV": 7.1e-16, "kT = 3 eV": 5e-15, "kT = 5 eV": 3.1e-14, "kT = 10 eV": 1.6e-13}, "agreement": "Its first level, at 7.70 eV, is 3% above ωB97M-V's vertical ionisation energy. Its peak is 10% above that on Hartree–Fock's levels, and its rate at kT = 3 eV is 9% above theirs."}, "in_ωB97M-V": {"dipole_moment_D": 0.83, "mean_polarisability_Å³": 16.4}, "atoms_in_ωB97X-D3(BJ)_Å": "Zn 0.000 0.000 0.000; H -0.851 -1.112 -0.612; C 0.632 2.563 -1.332; C 1.111 2.644 0.117; C 0.316 3.711 0.882; N 1.016 1.329 0.733; C 1.768 1.125 1.961; C 3.277 0.993 1.712; C 1.240 -0.115 2.682; H -0.427 2.243 -1.372; H 0.687 3.541 -1.835; H 1.238 1.846 -1.909; H 2.171 2.967 0.093; H 0.454 4.711 0.436; H 0.632 3.770 1.935; H -0.758 3.465 0.865; H 1.613 1.988 2.639; H 3.481 0.099 1.100; H 3.834 0.903 2.660; H 3.674 1.867 1.174; H 1.368 -1.014 2.048; H 1.785 -0.306 3.618; H 0.170 -0.005 2.923", "run_times": ["ωB97X-D3(BJ) relaxations of a neutral species, with its vibrations, and its single points in four functionals and with spin–orbit coupling, and its ions at that structure, its Hartree–Fock orbitals and its dipole in small fields, in PySCF (23 atoms): 896 s on 8 vCPUs (AMD EPYC).", "ωB97X-D3(BJ) single points of a neutral and its cation, with the neutral's Hartree–Fock orbitals and G0W0 levels, in PySCF (23 atoms): 135 s on 8 vCPUs (AMD EPYC)."]}